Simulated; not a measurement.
{"material": "amorphous Zr₈₀La₂₀ oxide", "nominal_atomic_percent": {"La": 6.9, "O": 65.52, "Zr": 27.59}, "how_its_cells_were_made": "The learned potential PET-MAD-S 1.6 cooled 6 melts of about 100 atoms (starting temperature 3600 to 4400 K) at 80 to 97 K/ps, with its pressure corrected to DFT's, to 45% of their starting temperature, and then to 300 K in a few ps. VASP, in r²SCAN+rVV10 without spin, then relaxed each glass's atoms and volume at 0 K. Springs kept the hot anions from pairing. So fast a quench leaves more disorder than a real glass has, and the composition may really crystallise or unmix.", "cell": "Number 1 of 6. One cell's values scatter about the glass's.", "atoms_in_the_cell": {"La": 6, "O": 63, "Zr": 27}, "structure": {"method": "A learned potential's quench, last relaxed in r²SCAN+rVV10 by our DFT code.", "cubic_cell_side_angstrom": 10.797, "positions_angstrom": {"La": [[0.0, 8.34, 6.36], [6.76, 9.54, 9.52], [5.18, 2.28, 0.16], [1.15, 1.42, 5.4], [2.89, 0.15, 2.2], [3.05, 3.83, 7.49]], "O": [[10.09, 10.33, 5.25], [9.59, 6.27, 2.2], [6.57, 9.05, 1.89], [2.87, 3.38, 4.98], [5.19, 10.17, 6.76], [0.16, 1.56, 0.44], [2.31, 6.67, 9.07], [1.11, 8.88, 2.8], [4.47, 6.33, 3.0], [9.64, 5.4, 10.43], [3.72, 9.46, 0.71], [0.29, 3.23, 3.76], [8.9, 10.74, 9.87], [2.76, 2.74, 1.81], [9.57, 9.55, 1.32], [0.15, 6.75, 4.53], [9.59, 4.57, 5.23], [8.78, 0.88, 2.76], [10.13, 7.92, 8.53], [2.39, 8.84, 6.01], [0.83, 3.47, 6.53], [6.81, 7.41, 8.15], [4.91, 3.78, 2.91], [0.81, 0.83, 3.01], [10.4, 5.24, 8.08], [6.92, 0.59, 0.9], [0.61, 7.57, 0.21], [10.29, 2.07, 8.51], [3.35, 0.63, 4.68], [4.52, 5.76, 7.76], [7.09, 1.78, 4.46], [7.24, 5.49, 10.03], [7.97, 9.72, 7.22], [5.03, 1.17, 2.77], [8.38, 7.93, 10.46], [7.91, 4.61, 7.59], [3.19, 1.3, 9.97], [1.93, 5.49, 3.29], [6.87, 6.33, 1.76], [9.43, 3.22, 1.78], [2.84, 7.0, 1.25], [2.13, 1.1, 7.58], [5.69, 4.1, 5.44], [1.19, 4.82, 1.0], [9.55, 1.99, 5.58], [5.02, 7.57, 10.46], [3.49, 9.07, 8.56], [7.56, 3.02, 0.15], [6.98, 6.87, 4.59], [4.88, 7.74, 5.93], [5.31, 3.61, 8.92], [2.12, 5.95, 6.39], [4.66, 2.08, 6.72], [1.19, 10.02, 9.88], [9.03, 8.39, 3.57], [4.41, 4.77, 0.25], [8.78, 7.15, 6.3], [4.28, 9.2, 3.24], [6.91, 9.91, 4.75], [7.83, 4.55, 3.32], [1.63, 3.61, 9.38], [7.72, 1.91, 7.3], [5.61, 0.68, 9.23]], "Zr": [[4.56, 2.42, 4.54], [6.72, 0.16, 2.92], [4.8, 7.89, 1.72], [8.22, 7.93, 1.72], [8.63, 6.34, 8.67], [8.94, 6.3, 4.35], [6.92, 8.19, 6.25], [10.29, 10.05, 3.15], [5.96, 5.3, 3.8], [2.55, 8.39, 10.29], [9.65, 3.42, 7.25], [3.34, 4.83, 1.92], [0.9, 6.94, 2.25], [8.12, 0.44, 5.93], [10.15, 9.14, 10.15], [0.76, 2.92, 1.83], [3.34, 7.31, 7.24], [5.37, 5.78, 9.58], [8.73, 1.4, 0.54], [4.08, 9.53, 5.18], [6.34, 3.3, 7.27], [8.24, 4.82, 0.95], [0.79, 5.42, 9.81], [1.21, 1.48, 9.43], [1.02, 4.87, 5.02], [4.02, 0.36, 8.11], [8.93, 2.9, 3.84]]}}, "density": {"method": "The volume that VASP's r²SCAN+rVV10 gave after the learned potential's quench.", "known_error": "It was 4% from the measured density (root mean square) in 45 oxide glasses and dense films.", "g_per_cm3": 5.68}, "thermal_conductivity": {"method": "Calculated by the harmonic theory of Allen and Feldman, in r²SCAN+rVV10 without spin, by our plane-wave PAW DFT code. That relaxed the cell's atoms again at its volume, to 0.003 eV/Å, and found its force constants by perturbation theory, at 500 eV and Γ. They were interpolated to 4×4×4 wavevectors, with the long-ranged forces of the Born charges. A mode's diffusivity sums its couplings to the others by the heat flux, and we gave that sum's delta function a Gaussian's standard deviation of 1.1 meV, which is four spacings of the lower half of the modes. The modes have Bose–Einstein statistics, and the structure is frozen at every temperature. Anharmonicity, the long free paths of sound waves, any electrons' heat and a film's interfaces are left out.", "known_error": "It usually reads low, and it failed its check on films. For about 55 bulk oxide glasses at room temperature, it gave a median 0.8 of the measured value, and 0.65 to 1.1 for eight in ten. About a quarter of those were measured as diffusivities, which we multiplied by our own heat capacities. For 19 oxide and nitride films the median was 0.8 too, but that range was 0.5 to 1.6, and it predicted the changes between one laboratory's films no better than assuming none. In–Zn and In–Ga–Zn oxides read 0.45 to 0.75, and no oxide of Hf or Zr could be checked. Other temperatures are nearly unchecked, and the cold values can be much lower still, as Si₃N₄'s was at 100 K.", "cautions": ["Some of these results are doubtful; see the notes after them."], "at_300_k_w_per_m_k": 0.989, "along_x_y_and_z_at_300_k_w_per_m_k": [0.989, 1.0, 0.973], "by_temperature_w_per_m_k": {"100 K": 0.502, "150 K": 0.697, "200 K": 0.832, "250 K": 0.925, "300 K": 0.989, "400 K": 1.07, "500 K": 1.11, "600 K": 1.13}, "notes_on_the_results": {"cautions": ["In this cell, some interpolated modes away from Γ are imaginary, and are left out."]}}, "dielectric_response": {"method": "Perturbation theory in r²SCAN+rVV10 by our DFT code, on a shifted 2×2×2 mesh, with the ions' part from the harmonic modes at Γ. One soft mode can dominate that part in a cell.", "known_error": "These weren't themselves checked against measurements. In 356 oxide cells both constants were a median 2% above those of a method in VASP, whose static constant erred by about 25% against measured oxides. That one was 1.6 to 1.8 times too high for five of nine films with much La or Zr, and only 0.4 to 0.6 of the four highest measured constants, those of Nb₂O₅, SrTa₂O₆, LaLuO₃ and a bismuth borate.", "electronic_dielectric_constant": 4.63, "static_dielectric_constant": 25.2, "mean_born_charges_e": {"La": 4.31, "O": -2.61, "Zr": 5.13}}, "run_times": ["r²SCAN+rVV10 relaxation, perturbation theory with a field and Allen–Feldman sums in our DFT code (96 atoms): 555 s on 16 vCPUs (AMD EPYC)."]}